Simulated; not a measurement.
{"formula": "ScVO4", "space_group": "I4_1/amd", "property": "point defect", "of": {"defect": "V on Sc's site"}, "method": {"name": "HSE06 supercell at one k-point, with the atoms relaxed from where r²SCAN left them after a search in PBEsol, and corrected for its size, with r²SCAN's changes of energy in a larger supercell of 192 atoms", "program": "VASP 6.6.1, with our DFT code for the band gap and the permittivities, and pydefect 0.10.1 for the correction", "known_error": "This sort of defect wasn't checked systematically, but donors' levels deeper than 0.1 eV were 0.3 eV from measured ones on average, and anion vacancies' 0.5 eV; those tests had no larger supercell and no relaxation in the hybrid."}, "notes": ["Charges from +2 to 0 were calculated, in a supercell of 72 atoms whose images lie 9.6 Å apart. There, at one mean-value k-point, away from Γ, VASP relaxed 13 defect structures with PBEsol, and then, with r²SCAN, the best at each charge that the defect held. A relaxation stops, often at its first step in the second functional, once it is predicted to gain under 4 meV more in the first or 8 meV in the second, and that gain is counted. One that runs out of steps may have up to 50 meV left. The size correction (after Kumagai and Oba) uses a static permittivity of 13 to 28 by axis.", "Only the nearest neighbours are listed, so longer bonds may be left out.", "In such a compound of V, HSE06's gap may be too wide as well as too narrow, and the levels' depths err with it.", "The remaining notes are on the crystal's structure and ground state.", "In our tests on thirteen oxides of pentavalent V, the gap in r²SCAN was from 13% narrower than the measured one to 30% wider, and more often wider."], "caution": "Some of these results are doubtful; see the notes after them.", "values": {"host_band_gap_eV": 4.24, "stable_charges": [2, 1, 0], "further_charges_may_be_stable": true, "transition_levels": [{"charges": "+2/+1", "above_valence_band_eV": 1.04, "below_conduction_band_eV": 3.2}, {"charges": "+1/0", "above_valence_band_eV": 1.89, "below_conduction_band_eV": 2.35}], "capture_of_a_carrier": {"charge_before": 1, "captures": "electron", "zero_phonon_line_eV": 2.35, "relaxation_energy_eV": 0.87, "mean_phonon_energy_meV": 93, "huang_rhys_factor": null, "classical_barrier_to_nonradiative_capture_eV": 0.62, "emission_peak_if_radiative_eV": 1.47, "emission_width_at_300_K_eV": 0.69}}, "structure": {"origin_choice": 2, "cell": {"a": 6.781, "c": 6.116}, "sites": [["Sc", "4a", 0, 0.75, 0.125], ["V", "4b", 0, 0.25, 0.375], ["O", "16h", 0, 0.0571, 0.197]], "relaxed_in": "r²SCAN", "starting_structure": "a measured one from the Crystallography Open Database"}, "ground_state": {"method": "r²SCAN", "program": "our DFT code", "energy_above_hull_meV_per_atom": 0, "magnetic_order": "none"}, "notes_on_the_results": {"notes": ["VASP then relaxed the perfect cell and three of the defect's structures in HSE06, on the same lattice. The perfect cell's atoms moved by up to 0.01 Å, which gained 0.13 eV, and the defect's structures were given the same moves beforehand. The valence-band top is the perfect cell's highest level, moved by r²SCAN's step from its k-point to the true top. The gap of 4.24 eV is HSE06's by our DFT code on r²SCAN's structure, plus the 0.08 eV by which relaxing widened it at the cell's k-point.", "With r²SCAN, VASP also relaxed the states that are stable or nearly so in a larger supercell, of 192 atoms whose images lie 13.6 Å apart, and corrected them likewise. That changed their energies by +0.18 eV at +2, +0.05 eV at +1 and −0.03 eV at 0. HSE06 wasn't run in that cell, and its energies at those charges are given the same changes. A still larger cell might move a level by up to as much again, either way.", "As the Fermi level rises through the gap, the defect's charge goes from +2 to +1, then 0. (+2/+1) lies 1.04 eV above the valence-band top and 3.20 eV below the conduction-band bottom. (+1/0) lies 1.89 eV above the valence-band top and 2.35 eV below the conduction-band bottom. No negative state was found to be stable in the gap.", "Counting from the valence-band top, the study from r²SCAN's energies, in HSE06's gap of 4.16 eV on r²SCAN's structure, has (+2/+1) at 1.54 eV; (+1/0) at 2.25 eV.", "At a charge of +2, it has 8 O at 1.83 to 2.41 Å, where Sc had 8 O at 2.14 to 2.37 Å. At a charge of +1, with one unpaired electron and 86% of the atoms' spin on one V, it has 7 O at 1.88 to 2.23 Å, where Sc had 8 O at 2.14 to 2.37 Å (of which 1 O is now 2.99 Å away). At a charge of 0, with two unpaired electrons and 92% of the atoms' spin on one V, it has 7 O at 1.99 to 2.25 Å, where Sc had 8 O at 2.14 to 2.37 Å (of which 1 O is now 2.93 Å away).", "The defect's own relaxation in HSE06 gained 0.05 eV at +2, 0.02 eV at +1 and 0.02 eV at 0.", "At a charge of +1 the defect can capture an electron from the conduction-band bottom, which frees 2.35 eV. The atoms then move, by 5.3 amu^½ Å in mass-weighted distance, and give 0.87 eV to phonons, so the emission peaks at 1.47 eV. Of that relaxation, 0.31 eV is the correction for the cell's size, mostly for the ions' polarisation beyond it. The motion and its forces are only those within the cell. By the forces that set off that motion, the phonons' mean energy is 93 meV, and so the Huang–Rhys factor is 9.4. That makes the band 0.67 eV wide at half its height in the cold, and 0.69 eV at 300 K. The two states' parabolas cross 0.62 eV up, which is the classical barrier to capture without light. Any error in HSE06's gap passes into these energies. Stiff modes rule the phonons' mean energy, and far softer ones the atoms' motion, so that Huang–Rhys factor can't be trusted. This isn't the light of a transition within V's own d or f shells, which wasn't calculated. In our one test, HSE06 put the emission of C in GaN 0.6 eV too low.", "Where V has a partly filled d or f shell, its levels are less sure, since its starting structures and spins are r²SCAN's, and a hybrid too can misplace such a shell. No run was made at a negative charge, since the search stops where PBEsol shows no level of the defect's own for more electrons, so such a state isn't ruled out."]}, "run_times": {"this_property": ["Our DFT code, r²SCAN single point (12 atoms, 4×4×4 k-mesh): 4 s on 4 vCPUs (Intel Xeon).", "Our DFT code, HSE06 single point (12 atoms, 32 k-points): 7 s on 16 vCPUs (AMD EPYC).", "Our DFT code, r²SCAN single point with band energies (12 atoms, 5×5×5 k-mesh, bands at 4 k-points): 4 s on 4 vCPUs (Intel Xeon).", "Our DFT code, r²SCAN DFPT Γ-point phonons, permittivity and Born charges with their ground state (12 atoms, 4×4×4 k-mesh, further k-points of its own for the field's response): 4 s on one H100 GPU.", "pydefect, finite-size charge corrections, 13 runs: 2 to 9 s each on 4 vCPUs, summing to 37 s.", "Its runs, timed or not, include those on the perfect crystal, and the semilocal search for the defect's structures."]}}